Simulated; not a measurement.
{"material": "amorphous SiO₂/largely crystalline HfO₂ with an oxide layer of 50% Mg and 50% Tm, at 3.6×10¹⁴ cations/cm²", "family": "thinner and thicker dipole layers between amorphous silica and largely crystalline hafnia", "design": {"dopant": "Mg", "codopant": "Tm", "share": 50, "cations": 4}, "added_cations_1e14_per_cm2": {"Mg": 1.81, "Tm": 1.81}, "method": "Learned potentials made this structure. NEP89 quenched the two films, and PET-MAD relaxed them, and then, with every mass set to 25 u, melted the middle of the stack at 5000 K, held it at 3200 K for 4.5 ps, cooled it to 1400 K in 9 ps and then to 100 K, and relaxed it. r²SCAN in our DFT code at 500 eV (PAW, Γ point, dipole correction) then relaxed it for up to 12 steps, towards 0.12 eV/Å. Atoms tagged 0 stayed where the potentials put them, and those tagged 2 moved as one body. The undoped stacks' and crystalline oxides' values were calculated beforehand in our DFT code, with the same PAW files. A threshold shift is the vacuum step of a blank, which is the same stack with a layer of HfO₂, less this stack's. The learned potential is poor for open 4f shells, so it melted Lu in place of Tm, and only the DFT relaxation tells the two apart. There Tm is trivalent, with its 4f electrons held in the core, so their levels are left out of the gap. The blank's layer has as many cations as this one. What HSE06 adds to the blank is taken from a blank with eight. No cell was tested for whether bonds still join the silica to the hafnia.", "check_against_measurements": "At this dose the method failed its check. With La, Al and Y, mean shifts from the blank were 0.165 V off, where predicting no shift gives 0.166, though the three came out in the measured order. From the stack with no layer, which wasn't the check's zero, they were 0.05 V off. The measured values were interpolated or scaled from other doses, and the other elements and quantities are unchecked at this one. Measured with Mg alone, in other stacks: −0.2 V (Ritzenthaler et al., ICICDT 2015) and −0.5 V (Sato et al., VLSI Symposium 2008), both at unknown doses. No measured shift was compared for Tm.", "limits": "There is no silicon channel, gate metal or fixed charge, and the layer was put at the interface by hand. The potentials have no explicit long-range electrostatics. PET-MAD's energies favour large dipoles more than r²SCAN's do, so it probably exaggerates differences between layers. The slab's free faces can set its gap. The melt's height is fixed by an assumed volume for each oxide, which the added thickness mostly repeats.", "note": "This is one small glass. Its step scatters from glass to glass by 0.6 to 1.2 V, depending on the layer, so only the mean of many is a prediction. A state's shares are as our DFT code divides it among the atoms, and another division would give other shares.", "caution": "Some of these results are doubtful; see the notes after them.", "zero_of_the_shifts": "The blank only adds HfO₂ to HfO₂, which should shift nothing, yet its vacuum step lies 0.21 ± 0.05 V from that of the stack with no layer, for an unknown cause. So the zero of these shifts is unsure by about that much, and those from the blank were mostly more negative than the measured ones.", "threshold_shift_of_all_cells_V": {"mean": -0.26, "standard_error": 0.084, "cells": 127, "mean_from_the_stack_with_no_layer": -0.047}, "r2SCAN": {"vacuum_step_hafnia_less_silica_eV": -2.173, "slab_gap_eV": 4.018, "highest_filled_state_shares": {"Si": 0.01, "O": 0.95, "Hf": 0.03, "Tm": 0.0, "Mg": 0.01}, "lowest_empty_state_shares": {"Si": 0.0, "O": 0.39, "Hf": 0.61, "Tm": 0.0, "Mg": 0.0}, "threshold_shift_V": 0.817, "largest_force_left_eV_per_angstrom": 0.117, "dopants": {"Mg": {"effective_coordination_number": 4.72, "oxygen_bond_angstrom": 2.065, "share_of_its_oxygens_on_Si": 0.5, "share_of_its_oxygens_on_Hf": 0.8}, "Tm": {"effective_coordination_number": 4.67, "oxygen_bond_angstrom": 2.154, "share_of_its_oxygens_on_Si": 0.73, "share_of_its_oxygens_on_Hf": 0.55}}, "Si_O_Si_bridges": 39, "oxygens_on_one_Si": 18, "O_O_bonds": 0}, "structure_from_the_learned_potentials": {"cell_angstrom": [10.5, 10.5, 28.0], "elements": "Si Si O O O O Si Si O Si Si Si O O Si O O O O O Si Si Si O Si Si O O Si Si O Si O O O O O Si Si O O O O O O O O O O O Si O Si O O O Si O O O Si O O O O O O O O Si Si O O O O O O O O Hf Hf O Hf Hf O O Hf O O Hf Hf O O O Hf O O O O O O O Hf O O Hf Hf Hf Hf O O Hf Hf O O O Hf Hf O O O O O O Hf O O Hf Hf O O O O Hf O O Hf O O O Hf O Hf O Tm O Mg O O Tm Mg O O", "tags": "010100010111011111010101011000001110111100011011101101011010000110011010122222112222222112211212121211111112222112212221112122121212211111221111111111111", "positions_angstrom": [[0.085, 1.847, 6.44], [1.005, 8.096, 9.477], [5.733, 1.923, 9.103], [1.841, 3.353, 12.133], [9.48, 2.924, 5.809], [9.494, 8.159, 6.38], [8.336, 3.964, 6.436], [2.16, 9.028, 12.295], [6.788, 7.422, 6.15], [3.352, 2.898, 11.639], [6.999, 1.736, 10.048], [2.738, 2.506, 15.795], [6.843, 3.628, 5.861], [2.212, 7.965, 13.574], [4.844, 8.155, 11.392], [4.476, 3.832, 12.263], [4.586, 6.731, 12.068], [1.461, 10.213, 13.155], [8.656, 5.58, 6.332], [8.269, 9.286, 18.839], [0.212, 9.227, 6.731], [1.521, 3.924, 13.625], [4.4, 2.756, 8.708], [9.685, 3.675, 10.166], [8.275, 7.118, 6.812], [8.714, 7.156, 9.899], [1.253, 8.714, 10.974], [4.267, 8.167, 5.369], [3.259, 9.254, 6.119], [3.869, 7.798, 8.487], [1.657, 8.867, 6.008], [5.261, 3.991, 6.122], [7.728, 6.49, 14.95], [8.119, 5.81, 10.581], [4.051, 10.223, 14.516], [4.216, 2.88, 5.497], [3.663, 9.21, 11.755], [4.414, 1.089, 13.704], [8.382, 4.247, 11.0], [3.492, 3.013, 10.029], [1.594, 2.156, 5.891], [10.28, 0.24, 6.244], [2.362, 7.375, 8.915], [4.836, 7.999, 9.771], [1.551, 2.664, 14.687], [8.092, 7.309, 8.432], [6.218, 8.696, 12.031], [3.621, 1.423, 12.332], [8.432, 1.452, 9.344], [3.715, 9.208, 7.69], [9.522, 6.026, 17.777], [8.361, 8.544, 10.646], [5.203, 6.975, 6.048], [7.14, 3.219, 10.714], [8.313, 3.641, 8.016], [8.407, 10.247, 12.6], [7.458, 9.612, 11.513], [0.012, 2.103, 8.042], [10.33, 7.009, 9.721], [4.516, 6.73, 7.488], [3.172, 1.799, 6.168], [5.078, 5.465, 5.422], [3.427, 1.845, 7.779], [2.645, 5.059, 13.954], [0.249, 4.826, 14.038], [3.462, 0.288, 5.612], [4.916, 3.97, 7.734], [6.002, 1.341, 13.647], [6.692, 0.341, 10.783], [9.313, 2.744, 8.91], [8.778, 7.66, 15.254], [0.502, 9.185, 8.35], [8.408, 2.64, 15.327], [4.398, 4.328, 20.818], [1.922, 2.572, 22.576], [4.73, 6.077, 22.63], [9.98, 2.57, 22.631], [1.922, 6.075, 22.577], [2.578, 1.099, 16.6], [9.565, 9.617, 17.194], [3.288, 9.574, 21.103], [7.17, 9.576, 22.575], [5.876, 7.823, 22.205], [0.624, 4.32, 22.206], [4.398, 0.825, 20.819], [1.87, 7.825, 20.618], [0.623, 7.821, 22.204], [6.513, 3.966, 16.827], [3.071, 9.685, 19.048], [0.626, 0.82, 22.206], [8.538, 9.573, 21.103], [8.361, 6.178, 18.902], [6.201, 4.484, 14.43], [9.65, 0.822, 20.818], [6.057, 5.977, 16.141], [7.121, 7.821, 20.618], [3.505, 8.852, 16.763], [1.922, 9.573, 22.576], [1.524, 7.58, 16.243], [7.172, 6.076, 22.578], [9.336, 7.409, 16.846], [0.508, 5.842, 18.328], [6.268, 4.071, 18.778], [4.111, 2.344, 14.873], [5.681, 9.652, 18.53], [2.266, 7.937, 18.115], [1.968, 4.32, 18.459], [3.287, 6.077, 21.103], [5.873, 0.823, 22.206], [4.73, 9.574, 22.63], [7.168, 2.573, 22.575], [6.741, 0.822, 18.461], [2.263, 9.308, 15.233], [9.981, 6.071, 22.628], [1.87, 4.324, 20.62], [9.968, 7.612, 14.172], [8.537, 2.571, 21.104], [8.538, 6.072, 21.103], [4.728, 2.577, 22.631], [0.74, 9.55, 18.272], [5.753, 6.035, 18.265], [6.11, 0.96, 16.521], [9.648, 4.319, 20.819], [8.084, 2.858, 18.885], [3.288, 2.576, 21.103], [7.12, 0.823, 20.619], [0.537, 2.622, 18.009], [5.873, 4.325, 22.207], [9.235, 2.781, 17.245], [7.118, 4.325, 20.62], [2.804, 3.842, 16.702], [1.87, 0.826, 20.618], [9.649, 7.822, 20.816], [6.652, 7.942, 18.588], [8.67, 0.854, 17.416], [3.0, 6.088, 18.864], [6.385, 2.494, 15.219], [5.495, 2.325, 18.886], [4.399, 7.826, 20.816], [9.98, 9.571, 22.63], [1.982, 0.796, 18.518], [4.505, 6.434, 15.208], [4.563, 5.384, 13.453], [6.424, 7.964, 16.616], [9.948, 9.812, 13.78], [8.453, 9.232, 15.415], [5.237, 9.628, 16.274], [2.89, 2.568, 19.064], [9.231, 4.797, 16.754], [8.688, 4.601, 14.424], [1.25, 6.527, 14.513], [8.62, 4.141, 12.536], [0.434, 10.115, 15.691]]}, "structure_after_r2SCAN": {"cell_angstrom": [10.5, 10.5, 28.0], "elements": "Si Si O O O O Si Si O Si Si Si O O Si O O O O O Si Si Si O Si Si O O Si Si O Si O O O O O Si Si O O O O O O O O O O O Si O Si O O O Si O O O Si O O O O O O O O Si Si O O O O O O O O Hf Hf O Hf Hf O O Hf O O Hf Hf O O O Hf O O O O O O O Hf O O Hf Hf Hf Hf O O Hf Hf O O O Hf Hf O O O O O O Hf O O Hf Hf O O O O Hf O O Hf O O O Hf O Hf O Tm O Mg O O Tm Mg O O", "tags": "010100010111011111010101011000001110111100011011101101011010000110011010122222112222222112211212121211111112222112212221112122121212211111221111111111111", "positions_angstrom": [[0.085, 1.847, 6.44], [1.027, 8.126, 9.492], [5.733, 1.923, 9.103], [2.026, 3.712, 12.21], [9.48, 2.924, 5.809], [9.494, 8.159, 6.38], [8.336, 3.964, 6.436], [2.247, 9.289, 12.227], [6.788, 7.422, 6.15], [3.521, 3.219, 11.684], [7.0, 1.745, 10.064], [2.977, 3.089, 15.881], [6.843, 3.628, 5.861], [2.436, 8.34, 13.584], [4.822, 8.344, 11.339], [4.632, 4.2, 12.268], [4.395, 6.983, 12.06], [1.553, 10.522, 13.021], [8.656, 5.58, 6.332], [8.527, 9.93, 18.901], [0.212, 9.227, 6.731], [1.704, 4.36, 13.664], [4.4, 2.756, 8.708], [9.706, 3.645, 10.185], [8.275, 7.118, 6.812], [8.73, 7.15, 9.895], [1.332, 8.79, 10.967], [4.267, 8.167, 5.369], [3.259, 9.254, 6.119], [3.869, 7.798, 8.487], [1.657, 8.867, 6.008], [5.261, 3.991, 6.122], [7.969, 7.097, 14.98], [8.171, 5.799, 10.619], [4.231, 10.72, 14.634], [4.216, 2.88, 5.497], [3.731, 9.519, 11.63], [4.633, 1.564, 13.82], [8.433, 4.232, 11.052], [3.585, 3.138, 10.067], [1.594, 2.156, 5.891], [10.28, 0.24, 6.244], [2.362, 7.375, 8.915], [4.858, 8.063, 9.743], [1.729, 3.179, 14.818], [8.092, 7.309, 8.432], [6.231, 8.715, 12.033], [3.812, 1.791, 12.453], [8.422, 1.459, 9.339], [3.715, 9.208, 7.69], [9.783, 6.665, 17.827], [8.353, 8.534, 10.633], [5.203, 6.975, 6.048], [7.181, 3.204, 10.786], [8.313, 3.641, 8.016], [8.472, 10.155, 12.642], [7.5, 9.598, 11.528], [0.012, 2.103, 8.042], [10.353, 7.041, 9.766], [4.516, 6.73, 7.488], [3.172, 1.799, 6.168], [5.078, 5.465, 5.422], [3.427, 1.845, 7.779], [2.84, 5.45, 14.061], [0.424, 5.306, 13.94], [3.462, 0.288, 5.612], [4.916, 3.97, 7.734], [6.222, 1.808, 13.76], [6.745, 0.37, 10.854], [9.313, 2.744, 8.91], [9.009, 8.278, 15.302], [0.502, 9.185, 8.35], [8.65, 3.251, 15.385], [4.646, 4.934, 20.901], [2.169, 3.178, 22.658], [4.978, 6.683, 22.712], [10.228, 3.176, 22.713], [2.169, 6.681, 22.659], [2.833, 1.727, 16.737], [9.847, 10.238, 17.239], [3.535, 10.18, 21.185], [7.418, 10.182, 22.657], [6.123, 8.429, 22.287], [0.872, 4.926, 22.288], [4.646, 1.431, 20.902], [2.118, 8.431, 20.7], [0.871, 8.427, 22.287], [6.668, 4.505, 16.873], [3.349, 10.244, 19.13], [0.874, 1.426, 22.288], [8.786, 10.179, 21.185], [8.654, 6.826, 18.984], [6.485, 4.996, 14.43], [9.898, 1.428, 20.9], [6.299, 6.535, 16.163], [7.368, 8.427, 20.7], [3.669, 9.39, 16.829], [2.169, 10.179, 22.658], [1.766, 8.019, 16.279], [7.42, 6.682, 22.66], [9.555, 8.051, 16.914], [0.782, 6.517, 18.369], [6.517, 4.621, 18.842], [4.331, 2.879, 14.932], [5.96, 10.206, 18.595], [2.465, 8.458, 18.173], [2.221, 4.895, 18.517], [3.534, 6.683, 21.186], [6.121, 1.429, 22.288], [4.977, 10.18, 22.712], [7.416, 3.179, 22.657], [7.042, 1.363, 18.524], [2.47, 9.68, 15.207], [10.229, 6.677, 22.71], [2.118, 4.93, 20.702], [10.233, 8.224, 14.265], [8.785, 3.177, 21.186], [8.785, 6.678, 21.185], [4.975, 3.183, 22.714], [1.002, 10.142, 18.334], [6.051, 6.603, 18.331], [6.372, 1.524, 16.614], [9.896, 4.925, 20.902], [8.346, 3.498, 18.942], [3.535, 3.182, 21.185], [7.368, 1.429, 20.701], [0.766, 3.4, 18.06], [6.12, 4.931, 22.289], [9.478, 3.442, 17.299], [7.366, 4.931, 20.702], [3.088, 4.439, 16.765], [2.118, 1.432, 20.7], [9.896, 8.428, 20.898], [6.954, 8.489, 18.636], [8.988, 1.488, 17.474], [3.266, 6.683, 18.955], [6.637, 3.026, 15.276], [5.786, 2.863, 18.986], [4.647, 8.432, 20.899], [10.228, 10.177, 22.712], [2.304, 1.323, 18.607], [4.75, 6.904, 15.195], [4.726, 5.745, 13.486], [6.636, 8.519, 16.678], [10.078, 10.505, 13.797], [8.689, 9.858, 15.492], [5.416, 10.191, 16.433], [3.135, 3.167, 19.149], [9.438, 5.454, 16.795], [8.843, 5.159, 14.317], [1.422, 6.976, 14.543], [8.743, 4.154, 12.594], [0.726, 10.617, 15.706]]}, "notes_on_the_results": {"known_limit": "Where our DFT code holds a lanthanide's 4f shell in the core, it uses pslibrary's PAW files with an added f projector. That projector was set by agreement with VASP, so a repeat in VASP isn't wholly independent. "}, "run_times": ["melt and quench of 2 cells with the learned potential PET-MAD, 64 runs (153 atoms): 1,889 to 3,567 s each on 4 vCPUs (AMD EPYC, Intel Xeon).", "r²SCAN relaxation in our DFT code, 128 runs (153 atoms): 100 to 646 s each on 16 vCPUs (AMD EPYC, Intel Xeon).", "HSE06 single point in our DFT code, 4 runs (153 atoms): 414 to 759 s each on 16 vCPUs (AMD EPYC)."]}